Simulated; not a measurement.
{"material": "amorphous SiO₂/largely crystalline HfO₂ with an oxide layer of 50% Ta and 50% V", "family": "dipole layers between amorphous silica and largely crystalline hafnia", "design": {"dopant": "Ta", "codopant": "V", "share": 50}, "added_cations_1e14_per_cm2": {"Ta": 3.63, "V": 3.63}, "method": "Learned potentials made this structure. NEP89 quenched the two films, and PET-MAD relaxed them, and then, with every mass set to 25 u, melted the middle of the stack at 5000 K, held it at 3200 K for 4.5 ps, cooled it to 1400 K in 9 ps and then to 100 K, and relaxed it. r²SCAN at 500 eV (PAW, Γ point, dipole correction) then relaxed it for up to 12 steps, towards 0.12 eV/Å. Atoms tagged 0 stayed where the potentials put them, and those tagged 2 moved as one body. The undoped stacks' and crystalline oxides' values were calculated beforehand in the DFT code, with the same PAW files. A threshold shift is the vacuum step of a blank, which is the same stack with a layer of HfO₂, less this stack's.", "check_against_measurements": "This method missed its check: for six elements, differences between mean shifts were 0.32 V off, where 0.25 was allowed and predicting no change gives 0.44. That supports a large change's direction, and not its size. The other quantities are unchecked. No measured shift was compared for V.", "limits": "There is no silicon channel, gate metal or fixed charge, and the layer was put at the interface by hand. The potentials have no explicit long-range electrostatics. PET-MAD's energies favour large dipoles more than r²SCAN's do, so it probably exaggerates differences between layers. The slab's free faces can set its gap. The melt's height is fixed by an assumed volume for each oxide, which the added thickness mostly repeats.", "note": "This is one small glass. Its step scatters from glass to glass by 0.6 to 1.2 V, depending on the layer, so only the mean of many is a prediction. A state's shares are as the DFT code divides it among the atoms, and another division would give other shares.", "zero_of_the_shifts": "The blank only adds HfO₂ to HfO₂, which should shift nothing, yet its vacuum step lies 0.26 ± 0.05 V from that of the stack with no layer, for an unknown cause. So the zero of these shifts is unsure by about that much, and those from the blank were mostly more negative than the measured ones.", "threshold_shift_of_all_cells_V": {"mean": -0.324, "standard_error": 0.056, "cells": 124, "mean_from_the_stack_with_no_layer": -0.07}, "r2SCAN": {"vacuum_step_hafnia_less_silica_eV": 0.116, "slab_gap_eV": 1.239, "highest_filled_state_shares": {"Si": 0.0, "O": 0.96, "Hf": 0.04, "V": 0.0, "Ta": 0.0}, "lowest_empty_state_shares": {"Si": 0.01, "O": 0.27, "Hf": 0.01, "V": 0.68, "Ta": 0.02}, "threshold_shift_V": -1.911, "largest_force_left_eV_per_angstrom": 0.107, "dopants": {"Ta": {"effective_coordination_number": 4.5, "oxygen_bond_angstrom": 1.901, "share_of_its_oxygens_on_Si": 0.25, "share_of_its_oxygens_on_Hf": 0.38}, "V": {"effective_coordination_number": 3.83, "oxygen_bond_angstrom": 1.724, "share_of_its_oxygens_on_Si": 0.18, "share_of_its_oxygens_on_Hf": 0.65}}, "Si_O_Si_bridges": 42, "oxygens_on_one_Si": 12, "O_O_bonds": 0}, "structure_from_the_learned_potentials": {"cell_angstrom": [10.5, 10.5, 30.0], "elements": "Si O O Si O O Si O O O O O O O O O O O Si Si O Si O O O O Si Si O O Si O O Si Si O Si O Si Si O O O O Si Si O O O O O O O Si Si O O O Si Si Si O O Si O O O Si O O O Si O O O O Hf O O O O Hf O O O O Hf O O O O O O Hf O Hf O O Hf O O O O Hf Hf Hf Hf Hf O Hf Hf Hf Hf O Hf Hf Hf O Hf O O O O Hf O Hf O O O O O O O O O O Hf O O Hf O Hf O O O O V O O Ta O O O O Ta O O O V O O O Ta O V O O O O V O Ta", "tags": "0010011010001101100100001001101110110010011110000110110111001001011101011112112111121122221212222122122211212111212211221112211122121222112221121111111111111111111111111111", "positions_angstrom": [[9.808, 4.388, 6.098], [6.827, 3.411, 7.891], [9.85, 6.686, 12.77], [0.954, 9.727, 6.545], [6.502, 7.398, 5.549], [4.881, 6.7, 9.993], [2.977, 4.51, 9.27], [2.878, 5.903, 8.453], [8.783, 7.982, 9.765], [0.759, 0.532, 5.559], [5.803, 4.938, 6.101], [9.678, 7.114, 7.553], [5.564, 5.379, 12.335], [6.212, 0.122, 11.519], [9.866, 4.404, 7.712], [3.12, 8.419, 9.271], [1.478, 2.194, 11.69], [4.779, 7.23, 7.386], [6.358, 0.833, 6.533], [10.442, 2.731, 11.805], [8.28, 4.0, 5.703], [10.03, 7.358, 5.99], [0.396, 3.266, 5.605], [7.738, 0.859, 7.432], [6.385, 4.418, 10.16], [0.888, 8.255, 5.864], [6.811, 3.658, 6.295], [9.652, 9.309, 10.26], [4.142, 1.947, 11.82], [4.859, 0.7, 7.249], [10.405, 4.165, 9.25], [3.812, 7.095, 12.404], [6.562, 2.772, 12.16], [3.263, 0.778, 7.683], [5.808, 3.349, 9.103], [3.316, 4.843, 10.848], [3.914, 7.117, 8.729], [10.159, 9.804, 7.567], [6.157, 3.473, 16.225], [6.037, 6.415, 6.744], [4.265, 3.652, 8.71], [0.11, 4.247, 12.414], [5.83, 1.89, 9.785], [1.513, 3.871, 9.152], [4.343, 5.997, 11.362], [0.844, 1.93, 6.41], [7.196, 6.24, 7.903], [6.655, 10.052, 5.552], [10.175, 5.834, 5.423], [0.127, 0.167, 17.047], [10.002, 5.486, 10.192], [2.39, 1.992, 6.973], [0.773, 9.346, 10.11], [5.651, 1.65, 11.369], [7.415, 8.677, 5.946], [1.134, 8.705, 13.051], [9.87, 2.951, 10.249], [2.956, 0.567, 9.291], [9.21, 0.554, 8.079], [8.287, 7.394, 8.321], [2.792, 2.342, 12.633], [6.299, 2.237, 5.688], [8.869, 8.301, 5.302], [2.416, 9.678, 10.042], [10.222, 1.77, 7.609], [8.123, 4.952, 12.071], [9.473, 1.916, 12.797], [6.702, 4.341, 11.736], [7.6, 8.695, 7.588], [9.038, 0.19, 9.631], [2.43, 9.941, 7.213], [9.66, 5.396, 11.809], [3.198, 5.886, 17.206], [1.211, 10.281, 19.194], [3.939, 10.376, 18.224], [6.294, 8.99, 24.687], [8.481, 1.747, 14.591], [9.801, 2.496, 15.767], [2.796, 8.992, 24.689], [1.285, 2.281, 20.028], [6.1, 4.925, 20.986], [2.075, 9.726, 17.283], [2.686, 10.467, 21.102], [4.541, 6.587, 22.684], [8.12, 0.286, 16.01], [6.012, 7.654, 15.485], [4.539, 2.589, 24.261], [9.792, 6.551, 24.646], [1.042, 9.311, 22.876], [2.792, 3.738, 24.698], [8.861, 2.544, 19.622], [6.29, 1.296, 24.632], [9.786, 4.862, 21.062], [2.793, 10.426, 23.155], [1.035, 1.341, 22.676], [6.294, 10.427, 23.159], [4.538, 1.336, 22.675], [4.26, 3.929, 18.977], [9.794, 10.431, 23.162], [9.794, 8.994, 24.693], [9.06, 9.444, 11.792], [4.544, 9.309, 22.87], [8.043, 1.34, 22.679], [4.544, 7.843, 24.265], [7.986, 0.894, 20.342], [7.964, 4.136, 20.434], [1.04, 2.589, 24.266], [4.198, 2.053, 17.995], [6.287, 3.738, 24.688], [1.042, 4.354, 20.311], [4.399, 9.881, 20.137], [3.02, 4.632, 15.169], [8.045, 7.843, 24.266], [8.056, 5.435, 18.881], [6.291, 5.178, 23.165], [2.791, 5.178, 23.171], [3.751, 6.061, 19.375], [8.34, 10.254, 18.698], [1.043, 7.845, 24.271], [9.791, 1.298, 24.636], [6.104, 2.35, 17.406], [9.877, 0.251, 21.025], [8.101, 7.797, 17.382], [9.793, 5.181, 23.172], [8.046, 6.589, 22.683], [1.056, 5.981, 17.331], [6.658, 2.515, 20.71], [6.256, 10.296, 20.888], [8.043, 4.063, 22.878], [8.047, 9.312, 22.873], [2.99, 4.726, 21.027], [2.793, 6.55, 24.642], [3.753, 8.382, 16.784], [2.788, 1.296, 24.626], [1.042, 4.064, 22.884], [6.296, 6.547, 24.636], [0.578, 2.508, 17.227], [6.757, 8.049, 12.702], [4.538, 4.06, 22.873], [8.041, 2.592, 24.265], [9.79, 3.74, 24.698], [4.794, 3.279, 20.864], [4.323, 1.584, 19.913], [1.039, 6.592, 22.688], [1.717, 6.029, 19.306], [2.023, 9.568, 15.272], [8.023, 6.072, 17.325], [2.608, 1.159, 13.746], [2.891, 9.852, 11.572], [5.22, 7.535, 13.774], [1.377, 6.373, 15.102], [4.513, 3.564, 15.976], [1.504, 4.036, 16.257], [4.42, 9.206, 13.901], [9.023, 9.631, 17.058], [0.366, 4.151, 18.427], [3.928, 7.949, 19.961], [5.386, 6.7, 18.126], [1.077, 0.66, 20.566], [1.039, 7.995, 17.479], [9.545, 5.773, 16.667], [6.962, 2.918, 14.929], [0.243, 7.559, 14.208], [7.553, 10.484, 13.71], [4.673, 7.058, 16.642], [9.639, 8.517, 15.289], [2.366, 1.598, 17.174], [4.222, 6.228, 14.859], [6.8, 4.969, 16.511], [7.412, 9.637, 12.356], [2.916, 3.723, 13.436], [2.649, 9.809, 13.519]]}, "structure_after_r2SCAN": {"cell_angstrom": [10.5, 10.5, 30.0], "elements": "Si O O Si O O Si O O O O O O O O O O O Si Si O Si O O O O Si Si O O Si O O Si Si O Si O Si Si O O O O Si Si O O O O O O O Si Si O O O Si Si Si O O Si O O O Si O O O Si O O O O Hf O O O O Hf O O O O Hf O O O O O O Hf O Hf O O Hf O O O O Hf Hf Hf Hf Hf O Hf Hf Hf Hf O Hf Hf Hf O Hf O O O O Hf O Hf O O O O O O O O O O Hf O O Hf O Hf O O O O V O O Ta O O O O Ta O O O V O O O Ta O V O O O O V O Ta", "tags": "0010011010001101100100001001101110110010011110000110110111001001011101011112112111121122221212222122122211212111212211221112211122121222112221121111111111111111111111111111", "positions_angstrom": [[9.808, 4.388, 6.098], [6.827, 3.411, 7.891], [10.039, 6.478, 12.798], [0.954, 9.727, 6.545], [6.502, 7.398, 5.549], [4.87, 6.706, 9.998], [2.982, 4.51, 9.272], [2.878, 5.903, 8.453], [8.807, 7.964, 9.755], [0.759, 0.532, 5.559], [5.803, 4.938, 6.101], [9.678, 7.114, 7.553], [5.601, 5.399, 12.305], [6.405, 0.114, 11.546], [9.866, 4.404, 7.712], [3.127, 8.425, 9.215], [1.553, 2.024, 11.63], [4.779, 7.23, 7.386], [6.358, 0.833, 6.533], [10.502, 2.516, 11.743], [8.28, 4.0, 5.703], [10.03, 7.358, 5.99], [0.396, 3.266, 5.605], [7.738, 0.859, 7.432], [6.386, 4.418, 10.146], [0.888, 8.255, 5.864], [6.811, 3.658, 6.295], [9.702, 9.283, 10.242], [4.206, 1.745, 11.776], [4.859, 0.7, 7.249], [10.432, 4.086, 9.237], [3.842, 7.07, 12.451], [6.548, 2.783, 12.15], [3.263, 0.778, 7.683], [5.808, 3.335, 9.107], [3.312, 4.847, 10.848], [3.914, 7.117, 8.729], [10.159, 9.804, 7.567], [6.502, 3.146, 16.113], [6.037, 6.415, 6.744], [4.265, 3.652, 8.71], [0.085, 4.004, 12.412], [5.877, 1.873, 9.774], [1.542, 3.831, 9.112], [4.33, 6.005, 11.368], [0.844, 1.93, 6.41], [7.196, 6.24, 7.903], [6.655, 10.052, 5.552], [10.175, 5.834, 5.423], [0.503, -0.202, 17.069], [10.055, 5.369, 10.221], [2.39, 1.992, 6.973], [0.816, 9.35, 10.08], [5.738, 1.591, 11.363], [7.415, 8.677, 5.946], [1.389, 8.429, 13.122], [9.932, 2.822, 10.192], [2.977, 0.563, 9.286], [9.21, 0.554, 8.079], [8.287, 7.394, 8.321], [2.855, 2.103, 12.603], [6.299, 2.237, 5.688], [8.869, 8.301, 5.302], [2.456, 9.664, 10.038], [10.222, 1.77, 7.609], [8.147, 4.927, 12.057], [9.591, 1.602, 12.698], [6.724, 4.331, 11.714], [7.6, 8.695, 7.588], [9.045, 0.153, 9.624], [2.43, 9.941, 7.213], [9.722, 5.23, 11.835], [3.572, 5.509, 17.144], [1.66, 9.988, 19.198], [4.335, 9.964, 18.258], [6.793, 8.463, 24.712], [8.842, 1.348, 14.614], [10.21, 2.096, 15.714], [3.295, 8.466, 24.713], [1.825, 1.912, 20.216], [6.585, 4.459, 20.983], [2.449, 9.354, 17.333], [3.155, 9.975, 21.115], [5.04, 6.06, 22.709], [8.494, -0.096, 16.059], [6.325, 7.37, 15.385], [5.038, 2.062, 24.285], [10.291, 6.024, 24.67], [1.542, 8.785, 22.9], [3.291, 3.211, 24.723], [9.32, 2.075, 19.597], [6.789, 0.769, 24.656], [10.261, 4.382, 21.077], [3.292, 9.9, 23.18], [1.534, 0.814, 22.7], [6.794, 9.9, 23.183], [5.037, 0.81, 22.7], [4.681, 3.492, 18.969], [10.293, 9.904, 23.186], [10.293, 8.468, 24.718], [9.197, 9.364, 11.799], [5.042, 8.783, 22.894], [8.542, 0.813, 22.704], [5.043, 7.316, 24.29], [8.459, 0.45, 20.419], [8.452, 3.671, 20.44], [1.539, 2.062, 24.29], [4.595, 1.604, 18.049], [6.786, 3.211, 24.713], [1.538, 3.956, 20.358], [4.883, 9.448, 20.165], [3.323, 4.355, 15.119], [8.544, 7.316, 24.291], [8.458, 4.981, 18.877], [6.79, 4.651, 23.189], [3.29, 4.652, 23.196], [4.209, 5.638, 19.364], [8.75, 9.813, 18.75], [1.542, 7.318, 24.295], [10.29, 0.772, 24.661], [6.401, 2.017, 17.28], [10.371, -0.2, 21.057], [8.456, 7.377, 17.398], [10.292, 4.654, 23.196], [8.545, 6.062, 22.708], [1.456, 5.59, 17.373], [7.144, 2.061, 20.763], [6.743, 9.82, 20.91], [8.542, 3.536, 22.903], [8.546, 8.785, 22.898], [3.5, 4.315, 21.037], [3.292, 6.023, 24.666], [4.109, 8.003, 16.818], [3.288, 0.769, 24.651], [1.541, 3.538, 22.908], [6.795, 6.02, 24.661], [0.969, 2.139, 17.205], [6.895, 7.896, 12.517], [5.037, 3.533, 22.898], [8.54, 2.065, 24.29], [10.289, 3.213, 24.722], [5.275, 2.854, 20.874], [4.837, 1.136, 19.945], [1.538, 6.065, 22.712], [2.183, 5.638, 19.318], [2.411, 9.308, 15.302], [8.419, 5.661, 17.336], [2.677, 0.914, 13.706], [2.985, 9.739, 11.545], [5.456, 7.335, 13.728], [1.705, 6.029, 15.092], [4.927, 3.353, 15.715], [1.864, 3.681, 16.24], [4.724, 9.046, 13.867], [9.411, 9.248, 17.105], [0.842, 3.723, 18.48], [4.446, 7.508, 19.937], [5.788, 6.239, 18.012], [1.561, 0.267, 20.644], [1.413, 7.622, 17.494], [9.96, 5.375, 16.702], [7.363, 2.545, 14.871], [0.544, 7.214, 14.24], [7.669, 10.161, 13.791], [5.028, 6.694, 16.578], [9.982, 8.154, 15.354], [2.758, 1.251, 17.225], [4.468, 6.014, 14.788], [7.231, 4.596, 16.44], [7.533, 9.505, 12.339], [3.023, 3.492, 13.377], [2.899, 9.556, 13.52]]}, "run_times": ["melt and quench of 2 cells with the learned potential PET-MAD, 64 runs (172 atoms): 1,992 to 7,139 s each on 4 vCPUs (AMD EPYC, Intel Xeon).", "r²SCAN relaxation, 128 runs (172 atoms): 123 to 1,000 s each on 16 vCPUs (AMD EPYC, Intel Xeon).", "HSE06 single point, 4 runs (172 atoms): 624 to 1,039 s each on 16 vCPUs (AMD EPYC, Intel Xeon)."]}